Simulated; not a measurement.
{"formula": "Pt2B", "space_group": "Pnnm", "property": "surface energy and work function", "of": {"face": "(0 1 0)", "termination": "Pt, with B at 0.93 Å beneath it as cut"}, "method": {"name": "r²SCAN on a slab", "program": "dft", "known_error": "In our r²SCAN tests, work functions were 0.2 eV too low on average and up to 0.7 (37 faces of 16 crystals), and five elements' mean surface energies within 21% of measurement; compounds' are untested."}, "notes": ["The surface stress is rough: in our test on one face of a metal, it went from 0.8 to 1.9 N/m with the mesh and the thickness.", "The cut breaks 28.7 Pt–Pt (2.85 Å) and 14.3 Pt–B (2.18 Å) bonds per nm², for the two new faces together.", "The slab is bare and stoichiometric. A learned potential (PET-OMat) chose its cut and starting positions, from which r²SCAN relaxed it. A reconstruction may have been missed, and no other thickness was tried.", "The values leave out spin–orbit coupling."], "values": {"surface_energy_J_per_m2": 2.08, "work_function_eV": 5.02, "tensile_surface_stress_averaged_over_directions_N_per_m": 2.1, "outer_atoms_move_out_from_slab_middle_A": {"Pt": -0.13}}, "structure": {"cell": {"a": 4.25, "b": 5.631, "c": 3.282}, "sites": [["Pt", "4g", 0.2538, 0.3355, 0], ["B", "2a", 0, 0, 0]], "relaxed_in": "r²SCAN", "starting_structure": "a calculated one from the Alexandria database", "slab": {"atoms": 18, "thickness_A": 16.9, "surface_cell": {"a": 3.28, "b": 4.25, "gamma": 90.0}}}, "ground_state": {"method": "r²SCAN", "program": "dft", "energy_above_hull_meV_per_atom": 0, "magnetic_order": "none"}, "run_times": {"this_property": ["The learned potential PET-OMat, first guess at the structure, which DFT may not use (6 atoms): 11 s on 4 vCPUs (AMD EPYC).", "The learned potential PET-OMat, screening and relaxations of candidate slabs, 3 runs (at most 112 atoms): from 42 s (1 face) to 4.0 min (14 faces) on 16 vCPUs, summing to 5.7 min.", "r²SCAN relaxation in a fixed cell, 4 runs (cell with vacuum): from 19 s (18 atoms, 99 k-points, 5 steps) to 51 s (30 atoms, 66 k-points, 6 steps) on 16 vCPUs (AMD EPYC), summing to 2.5 min.", "r²SCAN single point, 8 runs: from 9 s (6 atoms, 2,652 k-points) to 51 s (48 atoms, 81 k-points, cell with vacuum) on 16 vCPUs (AMD EPYC), summing to 3.2 min.", "Together these used 3.1 vCPU-hours.", "These runs were for 4 cuts of its faces together."]}}